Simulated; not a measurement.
{"formula": "AgZnIrF6", "space_group": "P-31c", "property": "refractive index and optical absorption", "method": {"name": "r²SCAN with spin–orbit coupling, by independent particles, with the shift that would give HSE06's gap without the coupling, and without excitons, local fields or phonons", "program": "dft", "known_error": "In our tests it missed 15 measured gaps of compounds of Tl, Pb or Bi by 0.4 eV on average, mostly too low, and eight refractive indices were 4% too high."}, "notes": ["Each transition is smeared by 0.1 eV, which limits how well an onset is placed.", "If this gap lies between the filled and the empty d levels of Ir, excitations within that shell can absorb light far below it.", "The onsets share the error of HSE06's gap. We have no test on such crystals, and in our tests on nine compounds of Pd, Pt or Ir without moments, none an oxide, fluoride or chloride, HSE06 missed the measured gap by 0.3 eV on average, either way.", "The remaining notes are on the crystal's structure and ground state.", "r²SCAN puts Cu's and Ag's filled d levels too high, so such a compound's gap is typically 1 to 2 eV too narrow, and can close.", "With spin–orbit coupling a gap in r²SCAN is usually too narrow, so it needn't be nearer the real one than the gap without."], "structure": {"cell": {"a": 5.398, "c": 10.194}, "sites": [["Ag", "2b", 0, 0, 0], ["Zn", "2c", "1/3", "2/3", 0.25], ["Ir", "2d", "2/3", "1/3", 0.25], ["F", "12i", 0.0036, 0.359, 0.6471]], "relaxed_in": "r²SCAN", "starting_structure": "a calculated one from the Alexandria database"}, "values": {"refractive_index_at_long_wavelengths": 1.64, "electronic_permittivity": 2.68, "refractive_index_at_589_nm": 1.66, "refractive_index_at_589_nm_by_polarisation": {"across c": 1.67, "along c": 1.64}, "birefringence_at_long_wavelengths": 0.031, "birefringence_at_589_nm": 0.032, "abbe_number": 39, "onset_of_direct_absorption_at_1_per_μm_eV": 4.0, "onset_above_band_gap_eV": 0.75, "onset_of_direct_absorption_at_10_per_μm_eV": 5.09, "direct_absorption_at_589_nm_per_μm": 0, "efficiency_of_an_ideal_solar_cell_0.5_μm_thick_by_direct_absorption_percent": 0.2}, "ground_state": {"method": "r²SCAN", "program": "dft", "energy_above_hull_meV_per_atom": 48, "magnetic_order": "none"}, "notes_on_the_results": {"notes": ["Every transition is moved up by 1.52 eV, which without the coupling would make the least direct gap 3.56 eV, as in HSE06. The coupling narrows r²SCAN's least direct gap by 0.31 eV, to 1.73 eV, which the shift makes 3.25 eV. It narrows r²SCAN's band gap by 0.31 eV, and the same change turns the 3.56 eV in HSE06 into 3.25 eV.", "Direct absorption that is under 1 per μm, but can still matter in a thick piece, begins at the least direct gap of 3.25 eV.", "The polarisations' onsets lie close together: their spread, from where one reaches 1 per μm to where all do, is 0.02 eV.", "Up to 10 eV, the mean ε₂, smoothed by 0.1 eV, has peaks of 1.0 at 5.5 eV, 0.90 at 8.0 eV and 5.2 at 9.7 eV.", "Without the coupling, by the same functional and shift, absorption would reach 1 per μm at 4.24 eV, which is 0.68 eV above its band gap of 3.56 eV; the index at 589 nm would be 1.66; the Abbe number would be 38.8; a film's efficiency would be 0.0%."]}, "run_times": {"this_property": ["r²SCAN single point (18 atoms, 48 k-points): 9 s on 4 vCPUs (AMD EPYC).", "HSE06 single point with band energies (18 atoms, 48 k-points, bands at 2 k-points): 27 s on 16 vCPUs (AMD EPYC).", "r²SCAN+SOC single point with band energies (18 atoms, 48 k-points, with a search for the band edges over many further k-points): 14 s on 16 vCPUs (AMD EPYC).", "r²SCAN+SOC single point with independent-particle optics (18 atoms, 75 k-points, 4,800-point k-mesh for the optics, 310 bands): 14 min on 16 vCPUs (AMD EPYC).", "r²SCAN single point with independent-particle optics (18 atoms, 75 k-points, 4,800-point k-mesh for the optics, 155 bands): 2.3 min on 16 vCPUs (AMD EPYC).", "r²SCAN single point with independent-particle optics (18 atoms, 75 k-points, 155 bands, k·p interpolation between the k-points): 63 s on 4 vCPUs (AMD EPYC).", "Together these used 4.7 vCPU-hours."]}}